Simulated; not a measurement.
{"formula": "Rb3PuCl6", "space_group": "P2_1/c", "property": "relaxed structure and formation energy", "method": {"name": "r²SCAN+rVV10", "program": "dft", "known_error": "On compounds of Pa to Cm in our tests, with or without rVV10, it missed over 50 measured formation enthalpies by 0.07 to 0.08 eV per atom and 147 volumes by 2.2% on average."}, "notes": ["A learned potential took the relaxation's first steps, and DFT finished it. No distortion of lower symmetry was looked for, except any that an order of spins or orbitals brings, so the crystal may be unstable against one.", "The values with spin–orbit coupling rest on a further run, with no atom moved and the spins started along c. All the others leave it out. With Pa to Cm we haven't tested the coupling's effect on the formation energy against measurement, and it can differ much between functionals and between programs.", "The hull is built from a list of measured and predicted phases of these elements, in the same method. Most of those were relaxed by a learned potential and then loosely by DFT, which in a few left the potential's cell as it was.", "In our tests the cohesive energies of Th to Cm missed by up to 1 eV per atom.", "The density takes Pu's mass number as 244.", "A label such as Rb1 counts that element's sites, in the structure's order.", "The formation energy is relative to bcc Rb, distorted δ-Pu (not its usual form, antiferromagnetic in r²SCAN+rVV10, unlike the real metal) and Cl₂ molecules.", "Our list of phases has no other structure of this formula, so none was compared.", "A partly filled 5f shell has several states in r²SCAN, and a calculation can end in one that is up to 0.1 eV per atom above the lowest, with another gap and another ranking of the magnetic orders.", "The moments on plutonium are the spins alone, without the orbital moment, which opposes the spin and is usually as large or larger. The real moments on plutonium, and their order, may be quite different, or they may vanish. With five 5f electrons plutonium's real moment is about 1 μB at most, and with six it is zero, so a larger spin here doesn't mean a larger real moment.", "Plutonium has no stable isotope, so this crystal is radioactive.", "With spin–orbit coupling a gap in r²SCAN+rVV10 is usually too narrow, so it needn't be nearer the real one than the gap without.", "r²SCAN+rVV10 can choose the wrong magnetic order, or give one to a crystal that really has none."], "caution": "Some of these results are doubtful; see the notes after them.", "structure": {"cell": {"a": 7.587, "b": 8.286, "c": 12.854, "beta": 122.91}, "sites": [["Rb", "2a", 0, 0, 0], ["Rb", "4e", 0.2101, 0.0802, 0.7429], ["Pu", "2d", 0.5, 0, 0.5], ["Cl", "4e", 0.1568, 0.1713, 0.4487], ["Cl", "4e", 0.2608, 0.7236, 0.4231], ["Cl", "4e", 0.405, 0.0623, 0.2683]], "relaxed_in": "r²SCAN+rVV10", "before_relaxation": {"source": "a calculated one from the Alexandria database", "space_group": "P2_1/c", "cell": {"a": 7.842, "b": 8.317, "c": 13.706, "beta": 124.85}, "sites": [["Rb", "2a", 0, 0, 0], ["Rb", "4e", 0.2231, 0.0676, 0.7493], ["Pu", "2d", 0.5, 0, 0.5], ["Cl", "4e", 0.1642, 0.1829, 0.4388], ["Cl", "4e", 0.2595, 0.7281, 0.4293], ["Cl", "4e", 0.401, 0.057, 0.2765]]}}, "values": {"formation_energy_eV_per_atom": -2.395, "energy_above_hull_meV_per_atom": 35, "cohesive_energy_eV_per_atom": 3.8, "band_gap_eV": 1.17, "gap_is_direct": true, "least_direct_gap_eV": 1.17, "density_g_per_cm3": 3.49, "volume_Å3_per_atom": 33.92, "magnetic_order": "ferromagnetic", "kind_of_order_is_decided_in_this_method": false, "net_moment_μB_per_formula_unit": 5.0, "formation_energy_with_spin_orbit_eV_per_atom": -2.384, "band_gap_with_spin_orbit_eV": 0.94, "dimensions_of_bonding": 3, "is_polar": false, "nearest_neighbours_Å": {"Pu–Cl": 2.71, "Rb–Cl": 3.18}, "neighbours": {"Rb1": "6 Cl (4 at 3.18 and 2 at 3.23 Å) [RbCl₆ octahedron, angles 81 to 99°]", "Rb2": "7 Cl at 3.22 to 3.66 Å [1 more Cl at 4.15 Å]", "Pu": "6 Cl (4 at 2.71 and 2 at 2.75 Å) [PuCl₆ octahedron]", "Cl1": "1 Pu at 2.71 Å and 4 Rb at 3.18 to 3.66 Å", "Cl2": "1 Pu at 2.75 Å and 3 Rb (1 at 3.23, 1 at 3.30 and 1 at 3.42 Å)", "Cl3": "1 Pu at 2.71 Å and 3 Rb (1 at 3.18, 1 at 3.22 and 1 at 3.25 Å)"}, "lowest_mixture_of_other_formulas": [{"formula": "Rb2PuCl5", "space_group": "Pnma", "share_of_atoms": 0.8, "formation_energy_eV_per_atom": -2.468, "structure_is_from": "the Materials Project"}, {"formula": "RbCl", "space_group": "Pm-3m", "share_of_atoms": 0.2, "formation_energy_eV_per_atom": -2.282, "structure_is_from": "the Materials Project"}], "energy_above_that_mixture_meV_per_atom": 35}, "notes_on_the_results": {"notes": ["The RbCl in the mixture lies 5 meV per atom below its usual form, which is in space group Fm-3m (COD 9009736).", "The magnetic order is undecided, since the lowest states are too close to rank with confidence.", "The band gap is direct, at the zone-boundary point k = (0.5, 0, 0). Both edges of the gap belong to the majority spin. The valence bands are as high at Γ, to within 0.01 eV. r²SCAN puts the filled 5f levels of plutonium too high and the empty ones too low, so the real gap may be much wider than r²SCAN's, as it was by 1.5 to 2 eV in our tests of three dioxides. Here k is in the reciprocal axes of the conventional cell."]}, "run_times": {"relaxation_and_ground_state": ["The learned potential PET-OMat, first guess at the structure, which DFT may not use (20 atoms): 8 s on 4 vCPUs (Intel Xeon).", "r²SCAN+rVV10 single point, 14 runs (spin-polarised): from 31 s (20 atoms, 18 k-points, light settings) to 8.7 min (20 atoms, 60 k-points) on 16 vCPUs, summing to 45 min.", "r²SCAN+rVV10 single point, 2 runs (40 atoms, 32 k-points, spin-polarised): 4.5 to 8.3 min each on 32 vCPUs (Intel Xeon).", "r²SCAN+rVV10 relaxation, 4 runs (spin-polarised): from 10 min (40 atoms, 12 k-points, 6 steps) to 22 min (20 atoms, 18 k-points, 14 steps) on 16 vCPUs (Intel Xeon), summing to 63 min.", "r²SCAN+rVV10 relaxation, 4 runs (spin-polarised): from 11 min (40 atoms, 12 k-points, 5 steps) to 64 min (40 atoms, 16 k-points, 7 steps) on 32 vCPUs (Intel Xeon), summing to 2.0 h.", "r²SCAN+rVV10 relaxation, with its SCF unconverged, 3 runs (spin-polarised): from 4.6 min (20 atoms, 60 k-points) to 15 min (40 atoms, 16 k-points) on 16 vCPUs (Intel Xeon), summing to 30 min.", "r²SCAN+rVV10 single point with band energies, 3 runs (20 atoms, spin-polarised): from 78 s (12 k-points, bands at 15 k-points) to 5.1 min (64 k-points, bands at 37 k-points) on 16 vCPUs (Intel Xeon), summing to 10 min.", "r²SCAN+rVV10+SOC single point with band energies, 2 runs (20 atoms, 12 k-points): 9.3 min (bands at 15 k-points) and 40 min (with a search for the band edges over many further k-points) on 16 vCPUs (Intel Xeon).", "Together these used 125 vCPU-hours."]}}